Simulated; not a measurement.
{"formula": "Bi2WO6", "space_group": "Pca2_1", "property": "elastic stiffness", "method": {"name": "r²SCAN, from the stresses under small strains with the atoms relaxed, at 0 K", "program": "dft", "known_error": "In our tests of r²SCAN on semiconductors and insulators without moments, the bulk modulus was typically 6% from the measured one (167 crystals), and the shear modulus 4%, mostly too high (57)."}, "notes": ["The values leave out spin–orbit coupling."], "caution": "Some of these results are doubtful; see the notes after them.", "values": {"bulk_modulus_GPa": null, "shear_modulus_GPa": null, "young_modulus_GPa": null, "poisson_ratio": null, "elastically_stable": null, "elastic_constants_GPa": null, "density_g_per_cm3": 9.28}, "measured": ["Measured: density 9.5 g/cm³."], "structure": {"cell": {"a": 5.48, "b": 16.569, "c": 5.5}, "sites": [["Bi", "4a", 0.0228, 0.0768, 0], ["Bi", "4a", 0.0242, 0.5768, 0.4917], ["W", "4a", -0.0042, 0.7503, 0.0297], ["O", "4a", 0.0701, 0.1422, 0.6092], ["O", "4a", 0.0755, 0.643, 0.0977], ["O", "4a", 0.2149, 0.7694, 0.7952], ["O", "4a", 0.2283, 0.2688, 0.8498], ["O", "4a", 0.2356, 1.0003, 0.2863], ["O", "4a", 0.2352, 0.5005, 0.7766]], "relaxed_in": "r²SCAN", "starting_structure": "a measured one from the Crystallography Open Database"}, "ground_state": {"method": "r²SCAN", "program": "dft", "energy_above_hull_meV_per_atom": 0, "magnetic_order": "none"}, "notes_on_the_results": {"notes": ["A strain of about 1% moves atoms by up to 0.40 Å, too far for the stresses to be taken as linear in it, so there are no reliable elastic constants. The crystal is very soft along that motion, or unstable. Atoms of the site O4, counting that element's sites in the structure's order, move furthest, one of them roughly along [101], under the strain ε₁ = +1%, ε₄ = −1.5% (x along a and y in the plane of a and b).", "A linear fit to the stresses all the same gives, in GPa, C₁₁ = 143, C₁₂ = 44.9, C₁₃ = −2.7, C₂₂ = 105, C₂₃ = 15.9, C₃₃ = 113, C₄₄ = 47.0, C₅₅ = 39.0, C₆₆ = 69.7 (atoms relaxed under strains of about 1%, x along a and y in the plane of a and b). Hill's mean of those gives a bulk modulus of 52.3 GPa and a shear modulus of 49.4 GPa. These numbers may be far off, and don't count as results.", "The remaining notes are on the crystal's structure and ground state.", "Without spin–orbit coupling, a wide gap in r²SCAN of an oxide of Bi is typically within about 10% of the measured edge of absorption."]}, "run_times": {"this_property": ["r²SCAN relaxation in a fixed cell for the elastic constants, 6 runs (36 atoms, 36 k-points): from 94 s to 2.4 min (both of those: 8 steps) on 16 vCPUs (AMD EPYC), summing to 12 min."]}}